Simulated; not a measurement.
{"title": "A matched pair for the selective deposition of B-doped Si or SiGe: BCl₃, with no inhibitor, on bare Si and on Si₂N₂O", "precursor": "BCl₃ [boron trichloride]", "series": ["Selective deposition: each precursor, with no inhibitor, on two surfaces. The first is bare Si(100), with buckled dimers (p(2×2)), and the second is amorphous Si₂N₂O with 1.7 NH₂, 3.4 OH and 3.4 NH per nm²", "Selective deposition: BCl₃ [boron trichloride], with no inhibitor, on two surfaces. The first is bare Si(100), with buckled dimers (p(2×2)), and the second is each member in turn"], "method": "Plane-wave PAW DFT, on periodic slabs. Learned potentials quenched any glass and proposed the poses and paths, and r²SCAN+rVV10 refined the lowest, so it gives the structures, bond lengths and charges. The other functionals' energies are single points on those structures, with hybrids only where the slab has a gap. A lower pose or path may exist, and only a few sorts of first reaction were searched.", "known_errors": "Such calculations failed our test of whether they predict a measured selectivity. A kinetic rule, which we fixed beforehand, turned their energies into a call of growth on one surface, on the other, or with no selectivity. It was right for 22 of 50 published cases (44%), where always saying “no selectivity” is right for 25. Of the 25 selective cases it got 6 and had 3 backwards, and it called 9 of the other 25 selective. Where all the functionals agreed it was right for 19 of 38. On 24 further cases it got 11, as does that same guess. This tests the slabs, the energies and that rule together, and says nothing of any one energy's accuracy. The simpler comparisons of rates that are given here weren't tested themselves, and neither they nor the methods' agreement should be read as a forecast of whether or where a film grows. Each surface is one small, ideal patch, which is taken to stay as it is. A rate is that of the most reactive site that was found, however scarce, so a face with few such sites can seem as reactive as one with many. Steps, grain boundaries, dirt, later reactions, the precursor's decomposition in the gas and the growth of nuclei are left out, so a ratio of first steps' rates isn't a film's selectivity. This method's transition states missed our check against measurements: r²SCAN+rVV10 put 18 of 19, mostly of small molecules on silicon and metals, lower against the gas than experiments do, and was off by 0.38 eV on average (76% of their mean size, or 3.7 decades in a rate at 250 °C), and rev-vdW-DF2 by 0.30 eV (59%). A second check judged r²SCAN+rVV10's mean errors by pass marks that we fixed beforehand. Its measurements are mostly of small molecules, and its desorptions mostly of weakly bound ones, near 200 K. The 55 free-energy barriers to desorption from metals were 22% off, mostly too high, which passes, but is no better than guessing one value for all (rev-vdW-DF2 was 30% off, mostly too low, and misses). Without Au and Ag r²SCAN+rVV10's error is 32%, which would miss. The 31 on bare oxides and graphite were 18% off, which passes (rev-vdW-DF2 was 29% off, and misses). The 20 prefactors of desorption were 1.5 decades off, mostly too high, which only just passes, but is no better than guessing one value for all. The 16 free-energy barriers to a first reaction on metals were 26% off, mostly too low, which misses (rev-vdW-DF2 was 26% off, mostly too low, and misses). The 14 free-energy barriers to a layer's decomposition on metals were 51% off, mostly too high, which misses, and is no better than guessing one value for all (rev-vdW-DF2 was 50% off, and misses). The worst was four times too high, in a perfect layer that left its fragments no free site, and 3 more layers gave no value. The 10 chances that a precursor reacts at a collision were 4.2 decades off, too high in 8, which misses, and is no better than guessing one value for all (rev-vdW-DF2 was 4.0 decades off, too high in 8, and misses). About half of those references are our estimates from the dose that saturates a face, whereas the calculation is for its best site. The 12 chances that H₂ or CH₄ reacts at a collision with a metal were 1.6 decades off, too high in 12, which passes (rev-vdW-DF2 was 1.0 decades off, too high in 10, and passes). The 43 full layers' densities were 27% off, which misses. On metals the outcome was right for 42 of 43 molecules that react on heating, and 18 of 27 that leave whole, which misses. Another 5 of its slowest cases hadn't ended. No rate was checked for a precursor of Mo, Ru or Hf, on a native oxide, or for any precursor on a layer. The Si₂N₂O slab isn't in its lowest form. The values here count from the slab as it was prepared, unless they say otherwise.", "definitions": "Energies are electronic ones, in eV, with no zero-point term. A binding energy, a top and a reaction energy count from the surface and the molecule apart, and are negative where they lie lower. A reaction's top is its highest saddle, or what stands in for one, and its products may lie higher still. Its barrier is that top above the whole molecule's bound state, as it's given. No barrier was searched between that state and the gas or a path's start, so the desorption barrier is taken as the binding's size. A reaction's values are those of the site where its path was followed, and its product may lie lower at another. A table of the fastest reaction's rates takes each method's own fastest at each temperature. Where an earlier saddle is given, though, it does lie between the gas and the bound state, and the top is the highest after it. A star marks what is bound to the surface, and ·H a molecule or ligand that has taken up a hydrogen.", "rates": {"about": "Rates are by transition-state theory, from each named method's energies on r²SCAN+rVV10's structures, with a value for each temperature. The spread is the range of the methods' logarithms. rev-vdW-DF2 and optB88-vdW are close kin, so their agreement shows little. Gases are ideal, with their translation, rigid rotation, symmetry number and spin. Calculated vibrations are r²SCAN+rVV10's harmonic ones, of the whole molecule and of the surface's light atoms that it engages. A small imaginary one counts as real, and any under 50 cm⁻¹ is raised to that. Estimated vibrations come from a rule of ours, which turns a gas's rigid motions into soft vibrations and is fitted to calculated ones, so their prefactors are only typical ones. On 919 calculated states, most of them outside that fit, it misses the free energy's thermal part by 12% on average (about 13-fold in a rate at 280 °C), and by far more with bulky ligands, so it's shifted to match a like calculated state where there is one. Every site is taken to cover 0.2 nm², to match the calculated one, to ignore its neighbours and to trap each molecule that strikes it while it's empty. Desorption follows from that by detailed balance. Where an earlier saddle lies between the gas and the bound molecule, desorption has to cross that too. “At once” marks a constant over kT/h, about 10¹³ s⁻¹, where this theory fails and no spread is given. A reaction's rate is how fast an unreacted site is converted for good, if that were its only reaction. A product can fall back until its by-product leaves, or until a further step uses it up, which is assumed to take a second. Only the time that a site spends unreacted is counted, so a rate can exceed that step's. A reaction with no barrier, whose product lies below the bound molecule, is taken straight from the gas, with no wait as that molecule, so its rate is an upper limit. The rate includes the wait for a molecule, so it can't exceed the collisions, and methods that all reach that limit may still differ on the barrier. Tunnelling, other conformers and a weakly bound molecule's free gliding are left out, so the spread isn't the whole error. These are single steps on an ideal face, and not rates of growth.", "celsius": [400, 500, 600], "pressures_Pa": {"precursor": 10}}, "surfaces": {"bare Si": {"is": "bare Si(100), with buckled dimers (p(2×2))", "note": "The p(2×2) buckling stands in for the real face's closely related c(4×2).", "slab's_band_edges_from_the_vacuum_eV": {"r²SCAN+rVV10": {"highest_filled": -5.35, "lowest_empty": -4.9}, "HSE06-D3(BJ)": {"highest_filled": -5.51, "lowest_empty": -4.7}}}, "Si₂N₂O": {"is": "amorphous Si₂N₂O with 1.7 NH₂, 3.4 OH and 3.4 NH per nm²", "note": "This is one patch of 1.2 nm² of one glass, whose sites differ from each other and from other patches'. Its top has tetrahedra that share an edge, which may be unusually reactive.", "slab's_band_edges_from_the_vacuum_eV": {"r²SCAN+rVV10": {"highest_filled": -5.58, "lowest_empty": -1.13}, "HSE06-D3(BJ)": {"highest_filled": -6.24, "lowest_empty": -1.03}}}}, "precursor_on_the_clean_surfaces": {"bare Si": {"cell": "1.18 nm², 72 atoms before the gas, 2×2 k-points and 510 eV", "whole_molecule": {"held_by": "1 bond between its B and the face's Si", "shortest_distances_Å": {"its B to the face's Si": 2.09}, "its_most_stretched_bond": "B–Cl, by 8%", "binding_energy_eV": {"r²SCAN+rVV10": -1.0, "rev-vdW-DF2": -0.99, "optB88-vdW": -1.11, "HSE06-D3(BJ)": -1.16, "spread": "0.17 eV (17%)"}, "vibrations": "calculated", "desorption": {"log10_prefactor_per_second_at_500_C": 15.9, "log10_rate_constant_per_second": {"r²SCAN+rVV10": [9.6, 10.4, 11.0], "rev-vdW-DF2": [9.6, 10.4, 11.1], "optB88-vdW": [8.8, 9.7, 10.4], "HSE06-D3(BJ)": [8.4, 9.3, 10.1], "spread": [1.2, 1.1, 1.0]}}}, "fastest_reaction_by_r²SCAN+rVV10_at_500_C": {"equation": "BCl₃ → BCl₂* + Cl*", "doubts": ["Some of these results are doubtful; see the notes after them."], "sort": "scission of its B–Cl bond", "reaction_energy_eV": {"r²SCAN+rVV10": -2.37, "rev-vdW-DF2": -2.16, "optB88-vdW": -2.31, "HSE06-D3(BJ)": -2.45, "spread": "0.29 eV (12%)"}, "vibrations": "calculated", "notes_on_the_results": {"doubts": ["No barrier was found on the path to its product. By r²SCAN+rVV10 at 500 °C its product mostly falls back, so its rate rests on the assumed further step, and would be higher if that is quicker."]}}, "log10_rate_of_the_fastest_reaction_per_site_per_second": {"r²SCAN+rVV10": [4.2, 2.9, 1.2], "rev-vdW-DF2": [3.4, 1.5, 0.0], "optB88-vdW": [4.1, 2.5, 0.9], "HSE06-D3(BJ)": [4.3, 3.3, 1.7], "spread": [0.9, 1.8, 1.7]}}, "Si₂N₂O": {"cell": "1.18 nm², 115 atoms before the gas, 1×1 k-points and 540 eV", "doubts": ["Some of these results are doubtful; see the notes after them."], "whole_molecule": {"held_by": "1 bond between its B and the face's O and 3 hydrogen bonds between its Cl and the face's H", "shortest_distances_Å": {"its B to the face's O": 1.38, "its Cl to the face's H": 2.11}, "its_most_stretched_bond": "B–Cl, by 11%", "bader_charge_of_the_bound_molecule_e": 0.01, "binding_energy_eV": {"r²SCAN+rVV10": -1.59, "rev-vdW-DF2": -1.46, "optB88-vdW": -1.58, "HSE06-D3(BJ)": -1.69, "ωB97M-V": -1.56, "spread": "0.23 eV (14%)"}, "vibrations": "calculated", "desorption": {"log10_prefactor_per_second_at_500_C": 16.1, "log10_rate_constant_per_second": {"r²SCAN+rVV10": [6.8, 8.1, 8.9], "rev-vdW-DF2": [7.7, 8.8, 9.4], "optB88-vdW": [6.9, 8.2, 9.0], "HSE06-D3(BJ)": [6.1, 7.5, 8.5], "ωB97M-V": [7.0, 8.2, 9.0], "spread": [1.6, 1.3, 0.9]}}}, "fastest_reaction_by_r²SCAN+rVV10_at_500_C": {"equation": "N–H* + BCl₃ → N–BCl₂* + HCl", "sort": "exchange of its Cl with the face's N–H", "lengths_at_its_top_Å": {"N–H, parting": 1.38, "B–Cl, parting": 1.88, "B–N, forming": 1.55}, "barrier_eV": {"r²SCAN+rVV10": 0.73, "rev-vdW-DF2": 0.72, "optB88-vdW": 0.78, "HSE06-D3(BJ)": 0.77, "ωB97M-V": 0.8, "spread": "0.08 eV (11%)"}, "top_eV": {"r²SCAN+rVV10": -0.85, "rev-vdW-DF2": -0.74, "optB88-vdW": -0.8, "HSE06-D3(BJ)": -0.92, "ωB97M-V": -0.76, "spread": "0.18 eV (21%)"}, "reaction_energy_with_the_by_product_in_the_gas_eV": {"r²SCAN+rVV10": -0.43, "rev-vdW-DF2": -0.4, "optB88-vdW": -0.48, "HSE06-D3(BJ)": -0.5, "ωB97M-V": -0.51, "spread": "0.11 eV (26%)"}, "desorption_barrier_of_the_by_product_eV": {"r²SCAN+rVV10": 0.7, "rev-vdW-DF2": 0.61, "optB88-vdW": 0.67, "HSE06-D3(BJ)": 0.67, "ωB97M-V": 0.58, "spread": "0.12 eV (17%)"}, "vibrations": "calculated and estimated", "log10_prefactor_per_second_at_500_C": 13.3, "notes_on_the_results": {"doubts": ["At its path's end the HCl has given its proton to another atom, so its desorption energy includes its forming again."]}}, "log10_rate_of_the_fastest_reaction_per_site_per_second": {"r²SCAN+rVV10": [4.3, 4.2, 4.0], "rev-vdW-DF2": [4.2, 3.9, 3.6], "optB88-vdW": [4.3, 4.1, 3.9], "HSE06-D3(BJ)": [4.3, 4.2, 4.1], "ωB97M-V": [4.2, 4.0, 3.7], "spread": [0.1, 0.3, 0.5]}, "other_reactions": [{"equation": "O–H* + BCl₃ → O–BCl₂* + HCl", "doubts": ["Some of these results are doubtful; see the notes after them."], "r²SCAN+rVV10": {"earlier_saddle_on_the_way_to_the_bound_molecule_eV": -0.89, "top_eV": -1.33, "reaction_energy_with_the_by_product_in_the_gas_eV": -0.81}, "notes_on_the_results": {"doubts": ["Its path starts from a form in which a proton has moved. The one way there that DFT traced has a saddle above the rest of its path, at about -0.89 eV in r²SCAN+rVV10. The bound molecule lies behind that too, so it counts in the rate from the gas, but not in the barrier from there. Another way might be lower.", "At its path's end the HCl has given its proton to another atom, so its desorption energy includes its forming again."]}}], "notes_on_the_results": {"doubts": ["One of the face's protons moved to, or well towards, another atom under the bound molecule. The binding includes that, and no barrier to it was searched for."]}}}, "comparison": {"about": "These are calculated steps on ideal slabs, and no forecast of whether or where a film grows, even where the methods agree. A rule that we built on such steps called 22 of 50 published cases of selective deposition rightly (44%), where always saying “no selectivity” gets 25. What follows comes from the same states as the rates above. The precursor's uptake is how often an empty site gains it for at least a second. Where the bound molecule stays that long, every collision is assumed to count, less any that a calculated saddle before that state turns back. Otherwise it's the collisions times the chance of its likeliest reaction that leaves its central atom there. It has a range where a product can fall back or carry that atom off, or where the whole molecule, if it ignored its neighbours, would fill most sites but leaves within a second, as the further step that uses that state up takes a second or no time. Where r²SCAN+rVV10 has a by-product leave within that second, its calculated exit is the further step, and gives no range.", "log10_of_the_precursor's_uptake_on_bare Si_over_that_on_Si₂N₂O": {"r²SCAN+rVV10": [-0.1, "-1.3 to 0.1", "-2.8 to 0.2"], "rev-vdW-DF2": [-0.8, "-2.4 to 0.3", "-3.6 to 0.6"], "optB88-vdW": [-0.1, "-1.6 to 0.1", "-3.0 to 0.3"], "HSE06-D3(BJ)": [0.0, -0.9, "-2.4 to 0.1"], "spread": [0.8, 1.5, 1.2]}, "at_500_C": "By r²SCAN+rVV10, on bare Si the precursor is taken up by reacting (BCl₃ → BCl₂* + Cl*), at about 10^3 s⁻¹, or at about 10^4 s⁻¹ if that product, which can fall back, is used up at once. On bare Si DFT didn't search for a barrier on the way to that path's start, so the rate may be too high. On Si₂N₂O the precursor is taken up by reacting (N–H* + BCl₃ → N–BCl₂* + HCl), at about 10^4 s⁻¹. Its calculated uptake is left undecided between the two by r²SCAN+rVV10, rev-vdW-DF2 and optB88-vdW, but within tenfold on the two by HSE06-D3(BJ). It's over 1 s⁻¹ on both by all 4 methods."}, "run_times": {"about": "Measured hours of all the calculations that this pair draws on, most of which other records share. A card is a GPU.", "programs": ["dft", "dft", "PET-MAD-S 1.6.0", "simple-dftd3 1.7"], "r²SCAN+rVV10": {"core_hours": 109.38}, "rev-vdW-DF2": {"core_hours": 4.52}, "optB88-vdW": {"core_hours": 4.87}, "HSE06-D3(BJ)": {"core_hours": 14.31}, "ωB97M-V": {"core_hours": 40.22, "card_hours": 0.01}, "searches, and other runs": {"core_hours": 64.86, "card_hours": 0.07}}}